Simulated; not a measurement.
{"formula": "Sr2Ir3PtSi4", "space_group": "P-4m2", "property": "electric field gradients and quadrupole couplings", "method": {"name": "r²SCAN", "program": "dft", "known_error": "These runs use's own PAW data, which differ from the ground state's."}, "notes": ["The gradients are for atoms at rest. Vzz is the tensor's principal value of largest size. A coupling is the size of eQVzz/h, for the isotope's tabulated quadrupole moment Q (Stone, IAEA, INDC(NDS)-0833, 2021). A site's number counts its element's sites in the structure's order.", "Spin–orbit coupling is left out, which can move the gradients at and beside Ir and Pt. In our tests it moved some heavy elements' by next to nothing, and Bi's in Bi₂Se₃ by over half.", "We haven't compared a gradient at Pt with measurement, so the known error doesn't cover it."], "caution": "Some of these results are doubtful; see the notes after them.", "structure": {"cell": {"a": 4.157, "c": 10.254}, "sites": [["Sr", "2g", 0, 0.5, 0.2545], ["Ir", "1a", 0, 0, 0], ["Ir", "2g", 0, 0.5, 0.6234], ["Pt", "1b", 0.5, 0.5, 0], ["Si", "1c", 0.5, 0.5, 0.5], ["Si", "1d", 0, 0, 0.5], ["Si", "2g", 0, 0.5, 0.8696]], "relaxed_in": "r²SCAN", "starting_structure": "a calculated one from the Alexandria database"}, "values": {"sites": {"Sr": {"Vzz_1e21_V_per_m2": 2.83, "asymmetry": 0.17, "isotope": "87Sr", "quadrupole_coupling_size_MHz": 20.9, "highest_NQR_line_MHz": 3.48}, "Ir1": {"Vzz_1e21_V_per_m2": -2.54, "asymmetry": 0.0, "Vzz_axis": "along c", "isotope": "191Ir", "quadrupole_coupling_size_MHz": 50.1, "highest_NQR_line_MHz": 25.0}, "Ir2": {"Vzz_1e21_V_per_m2": -12.2, "asymmetry": 0.11, "Vzz_axis": "along c (towards a neighbouring Si)", "isotope": "191Ir", "quadrupole_coupling_size_MHz": 241, "highest_NQR_line_MHz": 121}, "Pt": {"Vzz_1e21_V_per_m2": 4.65, "asymmetry": 0.0}, "Si1": {"Vzz_1e21_V_per_m2": -2.75, "asymmetry": 0.0}, "Si2": {"Vzz_1e21_V_per_m2": -2.79, "asymmetry": 0.0}, "Si3": {"Vzz_1e21_V_per_m2": -1.98, "asymmetry": 0.76}}}, "ground_state": {"method": "r²SCAN", "program": "dft", "energy_above_hull_meV_per_atom": 98, "magnetic_order": "none"}, "notes_on_the_results": {"notes": ["By Löwdin's projections in the DFT code, Ir1's d orbitals hold 8.08 electrons, and dxy + dx²−y² − (dxz + dyz)/2 − dz² is −0.19, with z along the axis of Vzz; Ir2's d orbitals hold 8.16 electrons, and dxy + dx²−y² − (dxz + dyz)/2 − dz² is +0.01, with z along the axis of Vzz. These counts move charge from anions to cations, so they compare only between sites with like neighbours, and to about 0.03 electron. A positive imbalance makes Vzz more positive, but uneven p orbitals, which aren't counted, often outweigh it.", "The gradient at Pt is what is left of large parts that cancel.", "The gradient at Ir1 and Ir2 is less sure than the known error says.", "At Sr, Pt, Si1, Si2 and Si3, a coarser mesh of k-points may change the gradient by up to a quarter, or by 0.04 × 10²¹ V/m² where it is small.", "The remaining notes are on the crystal's structure and ground state.", "Spin–orbit coupling takes the ground state's density of states at the Fermi level from 0.53 to 0.41 per eV per atom."]}, "run_times": {"this_property": ["r²SCAN single point with electric field gradients (10 atoms, 2,250 k-points): 2.5 min on 4 vCPUs (Intel Xeon).", "r²SCAN single point with electric field gradients on a coarser k-mesh as a check (10 atoms, 1,024 k-points): 30 s on 4 vCPUs (Intel Xeon).", "r²SCAN single point (10 atoms, 486 k-points): 32 s on 4 vCPUs (AMD EPYC).", "Together these used 14 vCPU-minutes."]}}